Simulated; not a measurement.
{"formula": "ZrFe", "space_group": "Pm-3m", "property": "orbital make-up of the electronic states", "method": {"name": "r²SCAN, with Löwdin's projections of the states", "program": "our DFT code", "known_error": "In our tests on 61 crystals, our DFT code and VASP agreed within 0.05 eV on a centre and 1 point on a share nine times in ten, but another choice of orbitals often changes a share by 10 to 60% of itself, and typically moves a centre by 0.1 eV, or by 0.3 for an early metal's d and 0.7 for a metal's p."}, "notes": ["Our DFT code projects the states on free atoms' orbitals, made orthogonal by Löwdin's method, and our own script averages over energy, so counts and shares are approximate.", "A shell's centre is the mean energy of the middle 80% of its filled states, over all its element's atoms, and its marks are the means around their 10% and 90% points. Its count includes its share of the bonds, so a formally empty shell has one too.", "Energies are from the Fermi level, and states are counted down to −12 eV, or −17 for Zr 4d. A shell may have gaps between its marks, so its centre is a mean and needn't be a level. Weight in a distant band can pull a mark far out, and the centre too.", "Densities of states are of both spins, and are converged to about 5%, except beside narrow peaks and in dips. Those at the Fermi level are averaged over about 0.1 eV, so beside a steep edge they take in its tail.", "The rest of the states lies in shells that aren't named, such as most elements' outer s, or in no orbital, as between the atoms. Most metals' empty p shells aren't projected on, so their neighbours' counts and shares take in part of that weight.", "The remaining notes are on the crystal's structure and ground state.", "r²SCAN puts the magnetic metals Cr, Fe and Co too low in energy beside many of their compounds, so one that has been made can seem unstable, most of all where that element is among its competing phases.", "r²SCAN can give a metal moments that are too large, or that the real one lacks, and can choose the wrong order."], "caution": "The crystal's structure or ground state is in some doubt; see the notes after the results.", "structure": {"cell": {"a": 3.185}, "sites": [["Zr", "1a", 0, 0, 0], ["Fe", "1b", 0.5, 0.5, 0.5]], "relaxed_in": "r²SCAN", "starting_structure": "a calculated one from the Open Quantum Materials Database"}, "values": {"filled_shells": {"Zr 4d": {"electrons_per_atom": 3.2, "centre_eV": -2.09, "lower_mark_eV": -3.7, "upper_mark_eV": -0.7}, "Fe 3d": {"electrons_per_atom": 6.9, "centre_eV": -1.56, "lower_mark_eV": -2.9, "upper_mark_eV": -0.5}}, "states_at_the_fermi_level_per_eV_per_atom": 0.45, "mean_states_per_eV_per_atom_in_ranges_from_the_fermi_level": {"−1.5 to 0 eV": 1.67, "−0.3 to 0 eV": 0.79, "0 to 0.3 eV": 0.42, "0 to 1.5 eV": 0.71}, "shares_at_the_fermi_level_percent": {"Fe 3d": 48, "Zr 4d": 34, "the rest": 18}, "states_at_the_fermi_level_per_eV_per_atom_of_its_element": {"Zr 4d": 0.31, "Fe 3d": 0.44}}, "ground_state": {"method": "r²SCAN", "program": "our DFT code", "energy_above_hull_meV_per_atom": 119, "magnetic_order": "antiferromagnetic"}, "notes_on_the_results": {"notes": ["Within 1.5 eV of the Fermi level the density of states, per eV and atom and averaged over about 0.1 eV, is highest (2.73) at −1.10 eV. It stays above half of that from −1.53 to −0.48 eV, which reaches beyond those 1.5 eV. Within 1.5 eV of the Fermi level it is lowest (0.41) at +0.15 eV.", "The remaining notes are on the crystal's structure and ground state.", "In its magnetic order, a distortion strains the crystal by up to 1.0%, which is averaged out in the structure that is given."]}, "run_times": {"this_property": ["Our DFT code, r²SCAN single point with density of states (4 atoms, 726 k-points, 4,400-point k-mesh for the density of states, spin-polarised): 21 s on 4 vCPUs (AMD EPYC)."]}}